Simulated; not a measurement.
{"material": "ZrMo₂ on O-terminated diamond(110)", "family": "contacts to diamond", "design": {"semiconductor": "diamond", "face": "(110)", "contact": "ZrMo2", "termination": "O"}, "name": "ZrMo₂ on O-terminated diamond(110)", "semiconductor": "diamond", "semiconductor_face": "(110)", "contact": "ZrMo2", "contact_structure": "relaxed from COD 1522745", "contact_space_group": "Fd-3m", "spin": "none, so any magnetic order is left out", "terminating_element": "O", "segregated_element": null, "method": "Periodic cells of alternating semiconductor and contact, each with two interfaces and its own orientation of the contact, which takes the strain. The learned potential PET-MAD chose each cell's endings and arrangement. Our DFT code then relaxed all but the semiconductor's middle in r²SCAN (PAW, 480 eV). A barrier joins r²SCAN's Fermi level to the bulk's HSE06 band edges through the electrostatic potential in that middle, with spin–orbit coupling in the valence edge. It and the interface energy are means of the cell's two interfaces. The interface energy is against the bulk semiconductor and the strained contact, whose strain energy is the learned potential's, at the chemical potentials given, which are in the middle of any range that is left free, and against the pure element for any added atoms. That with no reservoir has each cell at the potentials that favour it least, of those that the two crystals allow. A relaxation has settled once its forces are under 0.12 eV/Å and the next step promises under 0.03 eV, or once they are under 0.35 eV/Å and two steps have gained under 0.03 eV.", "check_against_measurements": {"summary": "This method failed its comparison with measurements on such contacts. Against published hole barriers of 38 contacts on bare or terminated diamond, it was 0.62 eV off (root mean square), and 0.31 eV too high on average. The difference between two contacts or terminations was 0.66 eV off, which ties with the 0.67 eV of predicting none. Compounds and interface energies are unchecked. That comparison came before terminated faces were made to keep their order, and a rerun of most of those cases was no better. The calculated gap is 5.30 eV, against a measured 5.47 (as quoted by Baumann and Nemanich, Journal of Applied Physics 83, 2072, 1998). So these values are this method's, and aren't known to be a real contact's.", "properties": {}}, "notes": ["with one cell, the barrier is that of the arrangement found, and another search could give a different one", "the interface energy includes the added atoms' binding, against their own gas or crystal, so it can be negative", "every interface is clean and at 0 K; the search lets the outer 3 to 4 Å of each crystal mix, which for a reactive metal can take up most or all of the contact, as that may be only 11 Å thick", "the search is short and can miss the lowest arrangement, and the barriers have no image lowering or band bending", "the k-mesh is shifted to leave out the zone's centre, so states at a band's very edge aren't sampled; a negative barrier means that the Fermi level lies in the band, and its size is rough", "VASP supplied the band edges' small steps from the k-mesh to the true extrema, and the spin–orbit shift", "each face has one terminating atom for each of its outer atoms, and the search favoured arrangements that keep that layer on it under the contact"], "electron_barrier_eV": 3.35, "hole_barrier_eV": 1.94, "hse06_band_gap_eV": 5.3, "interface_energy_J_per_m2": -2.44, "interface_energy_with_no_reservoir_J_per_m2": -2.4, "values_are": "means over the cells", "cells_without_a_result": 0, "barrier_standard_error_eV": 0.52, "barrier_standard_error_is": "from the 0.52 eV by which such a contact's cells usually scatter", "chemical_potentials_against_the_elements_eV": {"C": 0.0, "Zr": -0.2, "Mo": -0.1}, "cells": [{"contact_face": "(110)", "contact_strains_percent": [-6.2, -6.2], "area_angstrom2": 35.9, "formula": "C128Mo18O16Zr10", "electron_barrier_eV": 3.35, "hole_barrier_eV": 1.94, "interface_energy_J_per_m2": -2.44, "k_mesh": [6, 4, 1], "largest_force_eV_per_angstrom": 0.306, "relaxation_settled": true, "thickest_mixed_layer_angstrom": 0.0, "contact_atoms": 28, "contact_atoms_over_3.6_angstrom_from_the_semiconductors": 20, "structure_from_the_learned_potential": {"lattice_angstrom": [[5.035, 0.0, 0.0], [0.0, 7.121, 0.0], [-0.014, -0.579, 35.834]], "species": ["Mo", "Mo", "Zr", "Zr", "Mo", "Mo", "Zr", "Zr", "Mo", "Mo", "O", "O", "O", "O", "O", "O", "O", "O", "C", "C", "C", "C", "C", "C", "C", "C", "C", "C", "C", "C", "C", "C", "C", "C", "C", "C", "C", "C", "C", "C", "C", "C", "C", "C", "C", "C", "C", "C", "C", "C", "C", "C", "C", "C", "C", "C", "C", "C", "C", "C", "C", "C", "C", "C", "C", "C", "C", "C", "C", "C", "C", "C", "C", "C", "C", "C", "C", "C", "C", "C", "C", "C", "C", "C", "C", "C", "C", "C", "C", "C", "C", "C", "C", "C", "C", "C", "C", "C", "C", "C", "C", "C", "C", "C", "C", "C", "C", "C", "C", "C", "C", "C", "C", "C", "C", "C", "C", "C", "C", "C", "C", "C", "C", "C", "C", "C", "C", "C", "C", "C", "C", "C", "C", "C", "C", "C", "C", "C", "C", "C", "C", "C", "C", "C", "C", "C", "O", "O", "O", "O", "O", "O", "O", "O", "Mo", "Mo", "Zr", "Zr", "Mo", "Mo", "Zr", "Zr", "Mo", "Mo", "Mo", "Mo", "Zr", "Mo", "Zr", "Mo", "Mo", "Mo"], "cartesian_positions_angstrom": [[3.786, 6.964, -15.072], [1.263, 6.964, -15.072], [2.524, 4.288, -14.977], [5.041, 2.526, -14.974], [2.518, 1.656, -13.677], [5.038, 5.151, -13.662], [2.521, 6.074, -12.27], [5.035, 0.748, -12.177], [1.265, 3.408, -11.941], [3.771, 3.411, -11.94], [3.814, 5.185, -10.97], [1.224, 5.184, -10.977], [1.297, 1.666, -10.903], [3.738, 1.664, -10.906], [2.52, 7.02, -10.495], [0.004, 7.035, -10.435], [0.002, 3.491, -10.372], [2.517, 3.529, -10.36], [1.262, 5.408, -9.478], [3.782, 5.408, -9.473], [3.775, 1.846, -9.448], [1.266, 1.848, -9.446], [2.521, 6.252, -9.402], [0.005, 6.251, -9.38], [0.003, 2.66, -9.316], [2.521, 2.675, -9.31], [1.266, 0.871, -8.216], [3.778, 0.872, -8.215], [1.264, 4.44, -8.211], [3.782, 4.444, -8.205], [2.522, 7.125, -8.166], [0.004, 0.008, -8.151], [0.004, 3.57, -8.129], [2.526, 3.574, -8.126], [1.259, 1.782, -6.925], [3.779, 1.791, -6.929], [1.262, 5.348, -6.933], [2.519, 6.238, -6.918], [3.779, 5.352, -6.93], [0.004, 2.679, -6.895], [0.004, 6.236, -6.914], [2.516, 2.675, -6.899], [1.259, 0.883, -5.667], [2.521, 7.123, -5.656], [3.785, 4.454, -5.663], [3.776, 0.892, -5.67], [5.032, 0.001, -5.662], [0.006, 3.562, -5.644], [1.264, 4.45, -5.664], [2.525, 3.564, -5.651], [1.262, 1.779, -4.405], [3.78, 5.348, -4.402], [5.04, 6.236, -4.404], [2.519, 6.234, -4.401], [0.0, 2.666, -4.396], [2.517, 2.673, -4.399], [1.262, 5.344, -4.404], [3.773, 1.782, -4.403], [0.0, 0.0, -3.147], [3.777, 4.451, -3.147], [0.0, 3.561, -3.147], [3.777, 0.89, -3.147], [2.518, 0.0, -3.147], [1.259, 4.451, -3.147], [2.518, 3.561, -3.147], [1.259, 0.89, -3.147], [1.259, 1.78, -1.888], [0.0, 6.231, -1.888], [1.259, 5.341, -1.888], [0.0, 2.67, -1.888], [3.777, 1.78, -1.888], [2.518, 6.231, -1.888], [3.777, 5.341, -1.888], [2.518, 2.67, -1.888], [2.518, 3.561, -0.629], [1.259, 0.89, -0.629], [2.518, 0.0, -0.629], [1.259, 4.451, -0.629], [0.0, 3.561, -0.629], [3.777, 0.89, -0.629], [0.0, 0.0, -0.629], [3.777, 4.451, -0.629], [3.777, 5.341, 0.629], [2.518, 2.67, 0.629], [3.777, 1.78, 0.629], [2.518, 6.231, 0.629], [1.259, 5.341, 0.629], [0.0, 2.67, 0.629], [1.259, 1.78, 0.629], [0.0, 6.231, 0.629], [0.0, 0.0, 1.888], [3.777, 4.451, 1.888], [0.0, 3.561, 1.888], [3.777, 0.89, 1.888], [2.518, 0.0, 1.888], [1.259, 4.451, 1.888], [2.518, 3.561, 1.888], [1.259, 0.89, 1.888], [1.259, 1.78, 3.147], [0.0, 6.231, 3.147], [1.259, 5.341, 3.147], [0.0, 2.67, 3.147], [3.777, 1.78, 3.147], [2.518, 6.231, 3.147], [3.777, 5.341, 3.147], [2.518, 2.67, 3.147], [2.518, 3.557, 4.401], [5.037, 3.56, 4.401], [3.777, 4.45, 4.402], [2.519, 0.0, 4.404], [3.778, 0.892, 4.409], [1.259, 0.888, 4.406], [1.261, 4.452, 4.406], [-0.0, -0.001, 4.406], [2.519, 2.674, 5.657], [0.004, 2.668, 5.65], [2.522, 6.228, 5.656], [0.003, 6.234, 5.665], [3.783, 5.343, 5.666], [1.263, 1.779, 5.669], [1.26, 5.346, 5.669], [3.777, 1.783, 5.673], [2.525, 3.558, 6.908], [0.002, 3.555, 6.896], [2.52, 7.113, 6.912], [0.005, 7.118, 6.926], [1.261, 4.445, 6.926], [3.783, 4.451, 6.929], [3.777, 0.879, 6.938], [1.265, 0.885, 6.942], [0.003, 2.662, 8.126], [2.524, 2.659, 8.136], [2.522, 6.229, 8.155], [0.006, 6.227, 8.17], [1.261, 1.794, 8.218], [3.784, 1.79, 8.213], [1.264, 5.36, 8.213], [3.781, 5.364, 8.216], [0.006, 3.557, 9.313], [2.522, 3.572, 9.316], [2.526, 7.103, 9.388], [0.006, 7.102, 9.406], [1.262, 4.387, 9.445], [3.784, 4.386, 9.445], [1.267, 0.823, 9.481], [3.781, 0.827, 9.482], [0.005, 2.697, 10.362], [2.518, 2.739, 10.372], [2.525, 6.316, 10.444], [0.006, 6.336, 10.499], [1.225, 4.565, 10.906], [3.823, 4.568, 10.906], [3.751, 1.05, 10.98], [1.307, 1.043, 10.992], [3.784, 2.823, 11.935], [1.253, 2.822, 11.937], [2.517, 5.477, 12.186], [5.035, 0.15, 12.278], [2.516, 1.07, 13.674], [5.03, 4.583, 13.702], [5.032, 1.94, 14.986], [2.513, 3.707, 14.992], [1.258, 6.386, 15.092], [3.771, 6.388, 15.094], [2.513, 1.053, 16.493], [5.032, 4.596, 16.505], [2.512, 5.486, 17.924], [3.77, 2.824, 17.924], [5.029, 0.169, 17.928], [1.254, 2.826, 17.925], [5.028, 4.598, 19.354], [2.512, 1.057, 19.35]]}, "structure_relaxed_in_r2scan": {"lattice_angstrom": [[5.035, 0.0, 0.0], [0.0, 7.121, 0.0], [-0.005, -0.674, 35.794]], "species": ["Mo", "Mo", "Zr", "Zr", "Mo", "Mo", "Zr", "Zr", "Mo", "Mo", "O", "O", "O", "O", "O", "O", "O", "O", "C", "C", "C", "C", "C", "C", "C", "C", "C", "C", "C", "C", "C", "C", "C", "C", "C", "C", "C", "C", "C", "C", "C", "C", "C", "C", "C", "C", "C", "C", "C", "C", "C", "C", "C", "C", "C", "C", "C", "C", "C", "C", "C", "C", "C", "C", "C", "C", "C", "C", "C", "C", "C", "C", "C", "C", "C", "C", "C", "C", "C", "C", "C", "C", "C", "C", "C", "C", "C", "C", "C", "C", "C", "C", "C", "C", "C", "C", "C", "C", "C", "C", "C", "C", "C", "C", "C", "C", "C", "C", "C", "C", "C", "C", "C", "C", "C", "C", "C", "C", "C", "C", "C", "C", "C", "C", "C", "C", "C", "C", "C", "C", "C", "C", "C", "C", "C", "C", "C", "C", "C", "C", "C", "C", "C", "C", "C", "C", "O", "O", "O", "O", "O", "O", "O", "O", "Mo", "Mo", "Zr", "Zr", "Mo", "Mo", "Zr", "Zr", "Mo", "Mo", "Mo", "Mo", "Zr", "Mo", "Zr", "Mo", "Mo", "Mo"], "cartesian_positions_angstrom": [[3.774, 7.019, -15.039], [1.258, 7.019, -15.038], [2.516, 4.327, -14.938], [5.034, 2.582, -14.926], [2.516, 1.702, -13.589], [5.034, 5.208, -13.613], [2.517, 6.173, -12.265], [5.034, 0.725, -12.255], [1.255, 3.467, -11.952], [3.776, 3.467, -11.952], [3.81, 5.244, -10.989], [1.226, 5.241, -10.988], [1.309, 1.7, -11.022], [3.724, 1.701, -11.022], [2.516, 7.078, -10.429], [-0.001, 7.136, -10.372], [-0.002, 3.515, -10.378], [2.514, 3.54, -10.375], [1.253, 5.415, -9.476], [3.779, 5.418, -9.478], [3.766, 1.829, -9.462], [1.261, 1.829, -9.461], [2.515, 6.259, -9.39], [-0.001, 6.271, -9.388], [-0.004, 2.647, -9.353], [2.514, 2.661, -9.354], [1.258, 0.868, -8.21], [3.772, 0.865, -8.212], [1.249, 4.428, -8.229], [3.772, 4.427, -8.234], [2.514, 7.118, -8.15], [-0.002, -0.001, -8.143], [-0.007, 3.552, -8.141], [2.51, 3.555, -8.148], [1.262, 1.787, -6.93], [3.776, 1.785, -6.933], [1.254, 5.342, -6.945], [2.515, 6.225, -6.921], [3.774, 5.339, -6.947], [0.0, 2.669, -6.905], [-0.004, 6.227, -6.915], [2.519, 2.674, -6.907], [1.257, 0.881, -5.669], [2.516, 7.109, -5.664], [3.774, 4.449, -5.674], [3.773, 0.881, -5.671], [5.032, -0.008, -5.663], [-0.005, 3.556, -5.657], [1.254, 4.445, -5.677], [2.515, 3.558, -5.658], [1.259, 1.78, -4.409], [3.777, 5.342, -4.41], [5.034, 6.234, -4.404], [2.514, 6.229, -4.403], [-0.002, 2.668, -4.402], [2.515, 2.673, -4.402], [1.254, 5.338, -4.414], [3.772, 1.78, -4.41], [0.0, 0.0, -3.147], [3.777, 4.451, -3.147], [0.0, 3.561, -3.147], [3.777, 0.89, -3.147], [2.518, 0.0, -3.147], [1.259, 4.451, -3.147], [2.518, 3.561, -3.147], [1.259, 0.89, -3.147], [1.259, 1.78, -1.888], [0.0, 6.231, -1.888], [1.259, 5.341, -1.888], [0.0, 2.67, -1.888], [3.777, 1.78, -1.888], [2.518, 6.231, -1.888], [3.777, 5.341, -1.888], [2.518, 2.67, -1.888], [2.518, 3.561, -0.629], [1.259, 0.89, -0.629], [2.518, 0.0, -0.629], [1.259, 4.451, -0.629], [0.0, 3.561, -0.629], [3.777, 0.89, -0.629], [0.0, 0.0, -0.629], [3.777, 4.451, -0.629], [3.777, 5.341, 0.629], [2.518, 2.67, 0.629], [3.777, 1.78, 0.629], [2.518, 6.231, 0.629], [1.259, 5.341, 0.629], [0.0, 2.67, 0.629], [1.259, 1.78, 0.629], [0.0, 6.231, 0.629], [0.0, 0.0, 1.888], [3.777, 4.451, 1.888], [0.0, 3.561, 1.888], [3.777, 0.89, 1.888], [2.518, 0.0, 1.888], [1.259, 4.451, 1.888], [2.518, 3.561, 1.888], [1.259, 0.89, 1.888], [1.259, 1.78, 3.147], [0.0, 6.231, 3.147], [1.259, 5.341, 3.147], [0.0, 2.67, 3.147], [3.777, 1.78, 3.147], [2.518, 6.231, 3.147], [3.777, 5.341, 3.147], [2.518, 2.67, 3.147], [2.516, 3.556, 4.407], [5.036, 3.55, 4.408], [3.779, 4.444, 4.407], [2.52, -0.006, 4.405], [3.774, 0.888, 4.409], [1.262, 0.883, 4.407], [1.256, 4.446, 4.403], [-0.002, -0.002, 4.405], [2.517, 2.665, 5.659], [-0.002, 2.663, 5.663], [2.513, 6.232, 5.66], [0.0, 6.235, 5.664], [3.775, 5.345, 5.666], [1.258, 1.774, 5.673], [1.256, 5.338, 5.668], [3.774, 1.776, 5.674], [2.514, 3.555, 6.904], [-0.002, 3.551, 6.908], [2.515, 7.12, 6.911], [-0.001, 7.121, 6.921], [1.255, 4.44, 6.934], [3.775, 4.439, 6.927], [3.775, 0.883, 6.944], [1.258, 0.885, 6.947], [-0.003, 2.67, 8.149], [2.515, 2.672, 8.14], [2.514, 6.228, 8.14], [-0.003, 6.228, 8.152], [1.258, 1.798, 8.231], [3.772, 1.796, 8.23], [1.254, 5.358, 8.212], [3.774, 5.358, 8.209], [-0.007, 3.565, 9.356], [2.516, 3.578, 9.352], [2.513, 7.077, 9.385], [-0.004, 7.092, 9.39], [1.249, 4.395, 9.464], [3.779, 4.402, 9.466], [1.26, 0.81, 9.476], [3.767, 0.81, 9.478], [-0.003, 2.686, 10.377], [2.512, 2.713, 10.379], [2.512, 6.216, 10.371], [-0.004, 6.276, 10.43], [1.204, 4.53, 11.02], [3.828, 4.535, 11.025], [3.742, 0.993, 10.988], [1.285, 0.992, 10.987], [3.77, 2.766, 11.952], [1.256, 2.766, 11.953], [2.513, 5.508, 12.256], [5.031, 0.06, 12.265], [2.512, 1.027, 13.614], [5.031, 4.532, 13.589], [5.03, 1.909, 14.938], [2.512, 3.654, 14.924], [1.252, 6.338, 15.041], [3.772, 6.339, 15.042], [2.511, 1.019, 16.457], [5.029, 4.546, 16.451], [2.511, 5.452, 17.896], [3.77, 2.782, 17.897], [5.029, 0.112, 17.897], [1.252, 2.782, 17.897], [5.029, 4.546, 19.338], [2.511, 1.017, 19.343]]}}], "run_times": ["structure search with the learned potential PET-MAD, 3 runs (172 to 260 atoms): 989 to 1,445 s each on 16 vCPUs (AMD EPYC, Intel Xeon).", "r²SCAN relaxation in our DFT code (172 atoms): 284 s on 16 vCPUs (AMD EPYC).", "r²SCAN single point in our DFT code (172 atoms): 437 s on 16 vCPUs (AMD EPYC)."]}